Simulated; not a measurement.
{"formula": "BaSnI4", "space_group": "C2/m", "property": "effective masses", "method": {"name": "r²SCAN+rVV10 without spin–orbit coupling or phonons, as the bare bands' conductivity masses, averaged over each edge's carriers at 300 K", "program": "The DFT code and BoltzTraP2 26.3.1", "known_error": "In our tests against HSE06 with spin–orbit coupling, r²SCAN's mean masses were 8% off for the electrons of 12 semiconductors and 13% off for the holes of nine, which were mostly too light."}, "notes": ["The layers lie in the bc plane.", "A carrier's mass is the harmonic mean over directions.", "The distance to the next band is the least at one k-point, among the states within 0.1 eV of the edge.", "Spin–orbit coupling on its heavy atoms can change the masses markedly.", "Coordinates of k are in the reciprocal axes of the conventional cell.", "The remaining notes are on the crystal's structure and ground state.", "The gap of a halide in r²SCAN+rVV10 is typically 25 to 35% too narrow, by our tests.", "With spin–orbit coupling a gap in r²SCAN+rVV10 is usually too narrow, so it needn't be nearer the real one than the gap without."], "values": {"electron_mass_mₑ": 0.48, "electron_masses_by_direction_mₑ": {"along b": 0.22, "at 6° from a": 0.78, "at 6° from the normal to the ab plane": 2.4}, "electron_mass_within_layers_mₑ": 0.38, "electron_density_of_states_mass_mₑ": 0.68, "effective_density_of_conduction_states_at_300_K_per_cm3": 1.4e+19, "conduction_bottom_at": "zone-boundary point k = (1, 0, 0)", "distance_to_the_next_conduction_band_eV": 0.82, "hole_mass_mₑ": 1.1, "hole_masses_by_direction_mₑ": {"along b": 0.77, "at 17° from a": 0.84, "at 17° from the normal to the ab plane": 3.3}, "hole_mass_within_layers_mₑ": 0.96, "hole_density_of_states_mass_mₑ": 2.1, "effective_density_of_valence_states_at_300_K_per_cm3": 7.6e+19, "valence_top_at": "near k = (0.02, 0.33, 0.02)", "distance_to_the_next_valence_band_eV": 0.81}, "structure": {"cell": {"a": 16.257, "b": 4.757, "c": 8.39, "beta": 121.74}, "sites": [["Ba", "2a", 0, 0, 0], ["Sn", "2d", 0, 0.5, 0.5], ["I", "4i", 0.1299, 0, 0.4839], ["I", "4i", 0.3675, 0, 0.0565]], "relaxed_in": "r²SCAN+rVV10", "starting_structure": "a calculated one from the Alexandria database"}, "ground_state": {"method": "r²SCAN+rVV10", "program": "dft", "energy_above_hull_meV_per_atom": 66, "magnetic_order": "none"}, "run_times": {"this_property": ["r²SCAN+rVV10 single point with band energies, 2 runs (6 atoms, 45 k-points): 5 s (bands at 1 k-point) and 33 s (bands at 58 k-points) on 4 vCPUs (Intel Xeon).", "r²SCAN+rVV10 single point with band energies, 5 runs (6 atoms, 45 k-points): from 10 s (bands at 113 k-points) to 13 s (bands at 320 k-points) on 16 vCPUs (Intel Xeon), summing to 55 s.", "BoltzTraP2, band interpolation and Boltzmann transport (6 atoms, 2 bands, 678 irreducible k-points): 23 s on 4 vCPUs (AMD EPYC).", "Together these used 19 vCPU-minutes."]}}